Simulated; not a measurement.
{"formula": "In3GaN4", "space_group": "Cm", "property": "quasiparticle band gap", "method": {"name": "G₀W₀ from r²SCAN, without phonons or spin–orbit coupling, but for the values that name the coupling", "program": "dft", "known_error": "In our tests on 16 semiconductors with heavy atoms, none an oxide, G₀W₀ from r²SCAN missed the measured band gap by 0.2 eV on average without spin–orbit coupling, and by 0.13 with it."}, "notes": ["For the gap with spin–orbit coupling, each band edge is moved as the coupling moves it in r²SCAN.", "The DFT code gives the quasiparticle levels, and our own scripts extrapolate them in plane waves and k-points and interpolate them onto a denser mesh of k-points."], "structure": {"cell": {"a": 12.681, "b": 3.449, "c": 5.992, "beta": 117.93}, "sites": [["In", "2a", 0, 0, 0], ["In", "2a", 0.2441, 0, 0.9068], ["In", "2a", 0.4888, 0, 0.4893], ["Ga", "2a", 0.7457, 0, 0.4176], ["N", "2a", 0.1947, 0, 0.2137], ["N", "2a", 0.4337, 0, 0.0975], ["N", "2a", 0.6827, 0, 0.6624], ["N", "2a", 0.9213, 0, 0.5933]], "relaxed_in": "r²SCAN", "starting_structure": "an ordered model of a disordered alloy, made by putting other elements into a structure from the Materials Project or the Crystallography Open Database and relaxing it with the learned potential PET-OMat"}, "values": {"band_gap_eV": 0.83, "gap_type": "direct", "valence_top_at": "Γ", "conduction_bottom_at": "Γ", "least_direct_gap_eV": 0.83, "numerical_error_eV": 0.07, "quasiparticle_weight_at_valence_top": 0.69, "quasiparticle_weight_at_conduction_bottom": 0.73, "gap_between_the_same_states_in_r²SCAN_eV": 0.33, "gap_between_the_same_states_with_bare_exchange_eV": 6.4, "band_gap_with_spin_orbit_eV": 0.83, "least_direct_gap_with_spin_orbit_eV": 0.83}, "ground_state": {"method": "r²SCAN", "program": "dft", "energy_above_hull_meV_per_atom": 47, "band_gap_eV": 0.33, "magnetic_order": "none"}, "notes_on_the_results": {"notes": ["On 144 k-points, with the screening and the empty bands cut off at 100 eV, G₀W₀'s gap is an unconverged 0.55 eV. Extrapolating the mesh, from 72 and 144 points, changes that by +0.05 eV. Extrapolating the basis, by runs with harder PAW files and cutoffs of up to 260 eV on a coarser mesh, and by a remainder that is fitted to higher cutoffs in small cells, changes it by +0.22 eV. The numerical error is about ±0.07 eV, mostly from the basis.", "Spin–orbit coupling changes r²SCAN's gap by under 0.02 eV.", "The remaining notes are on the crystal's structure and ground state.", "Another structure of this formula, one from the Materials Project in space group P6_3mc, lies 26 meV per atom below the crystal."]}, "run_times": {"this_property": ["G₀W₀@r²SCAN quasiparticle energies with their ground state, 2 runs (8 atoms, 299 bands, 100 eV screening cutoff): 27 s (72 k-points) and 46 s (144 k-points) on 16 vCPUs (AMD EPYC).", "G₀W₀@r²SCAN quasiparticle energies with their ground state, 4 runs (8 atoms, 6 k-points): from 9 s (299 bands, 100 eV screening cutoff) to 81 s (1,154 bands, 260 eV screening cutoff) on 4 vCPUs (AMD EPYC), summing to 2.3 min.", "r²SCAN single point with band energies (8 atoms, 192 k-points, bands at 46 k-points): 12 s on 4 vCPUs (AMD EPYC).", "r²SCAN+SOC single point with band energies (8 atoms, 135 k-points, with a search for the band edges over many further k-points): 19 s on 16 vCPUs (AMD EPYC).", "Together these used 34 vCPU-minutes."]}}